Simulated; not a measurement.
{"formula": "Y3CoNi2", "space_group": "Pnma", "property": "relaxed structure and formation energy", "method": {"name": "r²SCAN", "program": "dft", "known_error": "On magnetic metals in our tests, it missed measured formation enthalpies by 0.08 eV per atom and volumes by 2% on average. Its competing phases and elements may have used any of our builds. Put on one zero, their energies agreed within 0.13 meV per atom in nine of ten, but about one magnetic run in fifty ended in another state."}, "notes": ["A learned potential took the relaxation's first steps, and DFT finished it. No distortion of lower symmetry was looked for, except any that an order of spins or orbitals brings, so the crystal may be unstable against one.", "The hull is built from a list of measured and predicted phases of these elements, in the same method. Most of those were relaxed by a learned potential and then loosely by DFT, which in a few left the potential's cell as it was.", "In our tests the cohesive energies of 22 transition metals missed by 0.4 eV per atom on average, and a compound carries its elements' errors in proportion.", "The states at the Fermi level are averaged over about 0.1 eV.", "A label such as Y1 counts that element's sites, in the structure's order.", "The formation energy is relative to hcp Y (ferromagnetic in r²SCAN, unlike the real metal; the moments lower that metal by about 40 meV per Y atom), ferromagnetic fcc Co (lower in r²SCAN than its usual form) and ferromagnetic fcc Ni.", "Our list of phases has no other structure of this formula, so none was compared.", "r²SCAN puts the magnetic metals Cr, Fe and Co too low in energy beside many of their compounds, so one that has been made can seem unstable, most of all where that element is among its competing phases. In our tests, the formation energies of CoSb, Co₂P, Zr₂Co, HfCo₂, FeGe, FeSi and Cr₃Si lay about 0.1 to 0.2 eV per atom above measured ones, but those of Pt's alloys with Cr or Fe (CrPt₃, FePt, FePt₃ and Fe₃Pt) lay about as far below.", "r²SCAN can give a metal moments that are too large, or that the real one lacks, and can choose the wrong order."], "structure": {"cell": {"a": 11.222, "b": 3.812, "c": 11.576}, "sites": [["Y", "4c", 0.0606, 0.25, 0.1215], ["Y", "4c", 0.2076, 0.25, 0.8061], ["Y", "4c", 0.3777, 0.25, 0.0554], ["Co", "4c", 0.1193, 0.25, 0.366], ["Ni", "4c", 0.307, 0.25, 0.4856], ["Ni", "4c", 0.4763, 0.25, 0.8107]], "relaxed_in": "r²SCAN", "before_relaxation": {"source": "a calculated one from the Alexandria database", "space_group": "Pnma", "cell": {"a": 11.127, "b": 3.897, "c": 11.407}, "sites": [["Y", "4c", 0.0584, 0.25, 0.1233], ["Y", "4c", 0.2089, 0.25, 0.8021], ["Y", "4c", 0.3805, 0.25, 0.0561], ["Co", "4c", 0.1255, 0.25, 0.369], ["Ni", "4c", 0.3074, 0.25, 0.4882], ["Ni", "4c", 0.4748, 0.25, 0.8108]]}}, "values": {"formation_energy_eV_per_atom": -0.223, "energy_above_hull_meV_per_atom": 65, "cohesive_energy_eV_per_atom": 4.62, "band_gap_eV": 0.0, "states_at_fermi_level_per_eV_per_atom": 0.6, "unenhanced_sommerfeld_coefficient_mJ_per_K2_per_mol_of_atoms": 1.41, "density_g_per_cm3": 5.94, "volume_Å3_per_atom": 20.63, "magnetic_order": "antiferromagnetic", "kind_of_order_is_decided_in_this_method": true, "net_moment_μB_per_formula_unit": 0.0, "dimensions_of_bonding": 3, "is_polar": false, "nearest_neighbours_Å": {"Co–Ni": 2.28, "Y–Co": 2.81, "Y–Ni": 2.82}, "neighbours": {"Y1": "5 Ni (2 at 2.88, 2 at 2.93 and 1 at 3.10 Å), 1 Co at 2.91 Å and 5 Y (1 at 3.64 and 4 at 3.66 Å)", "Y2": "2 Co at 2.81 Å, 4 Ni (2 at 2.82, 1 at 2.93 and 1 at 3.02 Å) and 5 Y (1 at 3.46, 2 at 3.60 and 2 at 3.66 Å)", "Y3": "3 Co (1 at 2.86 and 2 at 2.90 Å), 5 Ni (2 at 2.93, 2 at 2.95 and 1 at 3.04 Å) and 6 Y at 3.46 to 3.64 Å", "Co": "3 Ni (2 at 2.28 and 1 at 2.52 Å) and 6 Y at 2.81 to 2.91 Å", "Ni1": "1 Co at 2.52 Å and 7 Y at 2.82 to 3.10 Å", "Ni2": "2 Co at 2.28 Å (114° apart) and 7 Y at 2.93 to 3.04 Å"}, "shortest_distances_of_other_pairs_Å": {"Co–Co": 3.81, "Ni–Ni": 3.81}, "lowest_mixture_of_other_formulas": [{"formula": "YNi", "space_group": "Pnma", "share_of_atoms": 0.667, "formation_energy_eV_per_atom": -0.374, "structure_is_from": "the Materials Project"}, {"formula": "YCo", "space_group": "R-3m", "share_of_atoms": 0.333, "formation_energy_eV_per_atom": -0.116, "structure_is_from": "the Materials Project"}], "energy_above_that_mixture_meV_per_atom": 65}, "notes_on_the_results": {"notes": ["The relaxed crystal is itself among the listed phases, one from Alexandria."]}, "run_times": {"relaxation_and_ground_state": ["The learned potential PET-OMat, first guess at the structure, which DFT may not use (24 atoms): 14 s on 4 vCPUs (Intel Xeon).", "r²SCAN single point, 12 runs: from 25 s (24 atoms, 90 k-points, light settings) to 25 min (48 atoms, 48 k-points, spin-polarised, light settings) on 4 vCPUs, summing to 53 min.", "r²SCAN single point, 5 runs (spin-polarised): from 55 s (24 atoms, 216 k-points) to 2.7 min (24 atoms, 162 k-points) on 16 vCPUs (AMD EPYC), summing to 8.5 min.", "r²SCAN relaxation, 2 runs (24 atoms, 90 k-points, spin-polarised, 6 steps): 72 s to 2.9 min each on 16 vCPUs (AMD EPYC).", "r²SCAN relaxation (24 atoms, 90 k-points, spin-polarised, 7 steps): 10 s on one H100 GPU.", "r²SCAN single point with band energies (24 atoms, 162 k-points, bands at 87 k-points, spin-polarised): 6.0 min on 16 vCPUs (Intel Xeon).", "Together these used 8.5 vCPU-hours and 10 s of an H100."]}}